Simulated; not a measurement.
{"formula": "TiBr3", "space_group": "P-1", "property": "electric field gradients and quadrupole couplings", "method": {"name": "r²SCAN+U+rVV10 (U = 1.4 eV on Ti)", "program": "dft", "known_error": "In our tests on 74 crystals, none a known magnet or with a U, 83 quadrupole couplings lay typically 10% from the measured ones, but small ones can be far off, and in four salts with nearly degenerate d orbitals Fe's Mössbauer splittings were mostly 1.6 to 3 times too large."}, "notes": ["The gradients are for atoms at rest. Vzz is the tensor's principal value of largest size. A coupling is the size of eQVzz/h, for the isotope's tabulated quadrupole moment Q (Stone, IAEA, INDC(NDS)-0833, 2021). A site's number counts its element's sites in the structure's order.", "The gradients are those of the magnetic state, whose order, uneven filling of the orbitals or slight distortion can give a site a gradient or an asymmetry that the structure's symmetry forbids. Where it makes a site's atoms differ, the largest is given. An NQR line leaves out the hyperfine field of that order, which would split it.", "The remaining notes are on the crystal's structure and ground state.", "In our tests on five chlorides and bromides, the gap in r²SCAN with a U was up to 1.5 eV too narrow.", "r²SCAN+U+rVV10 can choose the wrong magnetic order, or give one to a crystal that really has none.", "A U can give moments to a compound with one d electron that really has none, as it does the metal SrVO₃, and VO₂, whose ions really pair.", "With a U, an order of the d orbitals can distort a crystal far more than it really does."], "caution": "The crystal's structure or ground state is in some doubt; see the notes after the results.", "values": {"sites": {"Ti": {"Vzz_1e21_V_per_m2": 6.68, "asymmetry": 0.05, "isotope": "49Ti", "quadrupole_coupling_size_MHz": 39.9, "highest_NQR_line_MHz": 8.55}, "Br1": {"Vzz_1e21_V_per_m2": -18.0, "asymmetry": 0.26, "Vzz_axis": "at 89° to its shortest bond (to Ti)", "isotope": "79Br", "quadrupole_coupling_size_MHz": 134, "highest_NQR_line_MHz": 67.9}, "Br2": {"Vzz_1e21_V_per_m2": -13.6, "asymmetry": 0.49, "Vzz_axis": "at 89° to its shortest bond (to Ti)", "isotope": "79Br", "quadrupole_coupling_size_MHz": 101, "highest_NQR_line_MHz": 52.7}, "Br3": {"Vzz_1e21_V_per_m2": -18.0, "asymmetry": 0.25, "Vzz_axis": "at 89° to its shortest bond (to Ti)", "isotope": "79Br", "quadrupole_coupling_size_MHz": 134, "highest_NQR_line_MHz": 67.8}}}, "structure": {"cell": {"a": 6.449, "b": 6.59, "c": 7.203, "alpha": 90.98, "beta": 116.03, "gamma": 119.29}, "sites": [["Ti", "2i", 0.1632, 0.3258, 0.0007], ["Br", "2i", 0.014, 0.4308, 0.2409], ["Br", "2i", 0.3105, 0.0794, 0.2406], ["Br", "2i", 0.3351, 0.2698, 0.7589]], "relaxed_in": "r²SCAN+U+rVV10 (U = 1.4 eV on Ti)", "starting_structure": "a measured one from the Crystallography Open Database"}, "ground_state": {"method": "r²SCAN+U+rVV10", "program": "dft", "energy_above_hull_meV_per_atom": 0, "magnetic_order": "ferromagnetic", "kind_of_order_is_decided_in_this_method": false}, "notes_on_the_results": {"notes": ["By Löwdin's projections, Br1's p orbital along the axis of Vzz holds 1.90 electrons, and the two across it 1.75 each on average; Br2's p orbital along the axis of Vzz holds 1.87 electrons, and the two across it 1.76 each on average; Br3's p orbital along the axis of Vzz holds 1.90 electrons, and the two across it 1.75 each on average. These counts move charge from anions to cations, so they compare only between sites with like neighbours, and to about 0.03 electron. In our tests an imbalance of under 0.2 electron followed the gradient poorly.", "The remaining notes are on the crystal's structure and ground state.", "The crystal's relaxation began in space group R-3 with 8 atoms in the primitive cell, and didn't keep that symmetry.", "The magnetic order is undecided, since the lowest states are too close to rank with confidence.", "The gap depends on the order: in r²SCAN+U+rVV10 and on the same k-points, another state, with opposed spins and no net moment, has a gap that is 0.09 eV wider.", "The electrons with a U may settle in several states, and this is the lowest that a search found in this cell."]}, "run_times": {"this_property": ["r²SCAN+U+rVV10 single point with electric field gradients (8 atoms, 256 k-points, spin-polarised): 35 s on 16 vCPUs (AMD EPYC).", "r²SCAN+U+rVV10 single point (8 atoms, 256 k-points, spin-polarised): 33 s on 16 vCPUs (AMD EPYC).", "Together these used 18 vCPU-minutes."]}}